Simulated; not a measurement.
{"formula": "Ni2IrTe4", "space_group": "C2/m", "property": "Bader charges", "method": {"name": "r²SCAN, with Bader's analysis of the density", "program": "our DFT code", "known_error": "In our tests on over 100 crystals, our DFT code's and VASP's mean charges of an element differed by 0.01 e in the median, and by about 0.3 e at most, in perchlorates, where our DFT code's match a calculation with all the electrons."}, "notes": ["A Bader charge is not an oxidation state: in a salt it's usually smaller, and in an alloy it also counts how the atoms share the space.", "Our own script averages the atoms' charges, and gives any maximum of the density on a bond between two like atoms of a non-metal or metalloid to those atoms.", "Electrons between the atoms, as in an electride, count as an atom's unless the density has a maximum there.", "The values leave out spin–orbit coupling."], "structure": {"cell": {"a": 12.595, "b": 4.033, "c": 6.672, "beta": 119.5}, "sites": [["Ni", "4i", 0.2623, 0, 0.285], ["Ir", "2a", 0, 0, 0], ["Te", "4i", 0.1224, 0, 0.467], ["Te", "4i", 0.3652, 0, 0.0224]], "relaxed_in": "r²SCAN", "starting_structure": "a calculated one from the Alexandria database"}, "values": {"mean_charges_e": {"Ni": 0.13, "Ir": -0.42, "Te": 0.04}, "mean_basin_volumes_Å3": {"Ni": 12.6, "Ir": 19.6, "Te": 25.7}}, "ground_state": {"method": "r²SCAN", "program": "our DFT code", "energy_above_hull_meV_per_atom": 84, "magnetic_order": "none"}, "run_times": {"this_property": ["Our DFT code, r²SCAN single point with Bader charges (7 atoms, 648 k-points): 27 s on 16 vCPUs (Intel Xeon)."]}}